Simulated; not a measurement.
{"formula": "LaMn7O12", "space_group": "Im-3", "property": "magnetic ground state among collinear orders", "method": {"name": "r²SCAN", "program": "dft", "known_error": "On oxides and halides that come out as metals without a U in our tests, it told rightly whether a magnet has a net moment or is an antiferromagnet in 25 of 44, and gave moments to 32 of 38 that have no magnetic order. Its competing phases and elements may have used any of our builds. Put on one zero, their energies agreed within 0.13 meV per atom in nine of ten, but about one magnetic run in fifty ended in another state."}, "notes": ["The moments are spins alone, and a site's is that within a sphere whose radius is about 0.4 of its atom's shortest bond.", "A label such as Mn1 counts that element's sites, in the structure's order.", "The polarisation is averaged over about 0.1 eV.", "Without a U, r²SCAN can turn an insulating oxide or halide with moments into a metal.", "r²SCAN can give a metal moments that are too large, or that the real one lacks, and can choose the wrong order.", "r²SCAN's large moments on Mn made several metals' volumes over 5% too large in our tests."], "caution": "Some of these results are doubtful; see the notes after them.", "structure": {"cell": {"a": 7.457}, "sites": [["La", "2a", 0, 0, 0], ["Mn", "6b", 0, 0.5, 0.5], ["Mn", "8c", 0.25, 0.25, 0.25], ["O", "24g", 0, 0.176, 0.3093]], "relaxed_in": "r²SCAN", "starting_structure": "a calculated one from the Materials Project"}, "values": {"magnetic_order": "ferromagnetic", "kind_of_order_is_decided_in_this_method": true, "net_moment_μB_per_formula_unit": 28.0, "magnetisation_T": 1.57, "site_moments_μB": {"Mn1": 3.42, "Mn2": 3.39, "O": 0.03}, "spin_polarisation_at_fermi_level_percent": 100, "whole_band_gap_of_the_insulating_spin_eV": 3.41, "list_of_orders": [{"order": "parallel spins", "energy_meV_per_magnetic_atom": 0}, {"order": "spins opposed in 1/3 of the Mn1–Mn2 pairs at 3.23 Å and none of the Mn2–Mn2 pairs at 3.73 Å", "energy_meV_per_magnetic_atom": 7.1}, {"order": "spins opposed in 1/4 of the Mn1–Mn2 pairs at 3.23 Å and 1/3 of the Mn2–Mn2 pairs at 3.73 Å", "energy_meV_per_magnetic_atom": 32}, {"order": "spins opposed in all of the Mn1–Mn2 pairs at 3.23 Å and none of the Mn2–Mn2 pairs at 3.73 Å", "energy_meV_per_magnetic_atom": 53}]}, "measured": ["Measured on LaMn7O12 (C2/m): net moment 0.2 μB/atom (a remanent moment, at a low temperature, by magnetisation measurements, on a polycrystal)."], "ground_state": {"method": "r²SCAN", "program": "dft", "energy_above_hull_meV_per_atom": 5}, "notes_on_the_results": {"notes": ["By their coarse meshes of k-points, the list's energies can be several meV off.", "The crystal's relaxation began in space group C2/m with 20 atoms in the primitive cell, and ended within 0.03 Å of the higher symmetry of space group Im-3.", "This is the lowest state found from nine collinear starts. The list's distances and energies, per Mn, are from rougher runs with fewer k-points, on the structure relaxed from parallel spins. With the two compared states relaxed and with the full k-points, the best other state lies 5.6 meV per Mn higher. The list leaves out further states, from +54 up.", "It is a half-metal, with its gap in the minority spin."]}}